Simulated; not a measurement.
{"formula": "LiScGe", "space_group": "P-62m", "property": "plasma frequency and Fermi velocity", "method": {"name": "r²SCAN", "program": "The DFT code and BoltzTraP2 26.3.1", "known_error": "In our tests on 28 metals, its plasma frequencies missed the measured ones by 13% in the median and were mostly too high, most of all in the magnets Fe and FeSn, at 1.7 and 2.6 times the measured."}, "notes": ["BoltzTraP2 interpolated the bands from 126 irreducible k-points. The sums over the Fermi surface are at 300 K, without spin–orbit coupling. The plasma frequency is Drude's, unscreened. All electrons are taken to have one mean free path λ, which isn't calculated. Correlations that make electrons heavier are left out."], "caution": "Some of these results are doubtful; see the notes after them.", "structure": {"cell": {"a": 6.679, "c": 4.061}, "sites": [["Li", "3f", 0.2341, 0, 0], ["Sc", "3g", 0.5693, 0, 0.5], ["Ge", "1b", 0, 0, 0.5], ["Ge", "2c", "1/3", "2/3", 0]], "relaxed_in": "r²SCAN", "starting_structure": "a calculated one from the Open Quantum Materials Database"}, "values": {"plasma_frequency_eV": 1.3, "rms_fermi_velocity_1e5_m_per_s": 3.88, "resistivity_times_mean_free_path_1e-16_ohm_m2": 116, "lowest_plasma_frequency_eV": 1.07, "highest_plasma_frequency_eV": 1.68, "resistivity_times_mean_free_path_along_best_axis_1e-16_ohm_m2": 76.3, "resistivity_times_mean_free_path_along_worst_axis_1e-16_ohm_m2": 156}, "ground_state": {"method": "r²SCAN", "program": "dft", "energy_above_hull_meV_per_atom": 0, "magnetic_order": "none"}, "notes_on_the_results": {"notes": ["The plasma frequency is 1.07 eV in the ab plane and 1.68 along c, with a root mean square of 1.30. On their own k-mesh, these sums have 0.075 states per eV and atom at the Fermi level.", "The resistivity times λ is 156 × 10⁻¹⁶ Ω m² in the ab plane and 76.3 along c, with a harmonic mean of 116.", "In this method it has few carriers, whose number rests on a slight overlap of the bands, so these figures are only rough."]}, "run_times": {"this_property": ["r²SCAN single point with band energies, 2 runs (9 atoms, 360 k-points): 40 s (bands at 56 k-points) and 48 s (bands at 126 k-points) on 4 vCPUs (Intel Xeon).", "r²SCAN single point with band energies (9 atoms, 360 k-points, bands at 320 k-points): 18 s on 16 vCPUs (Intel Xeon).", "BoltzTraP2, band interpolation and Boltzmann transport, 2 runs (9 atoms, 5 bands): 2 s (56 irreducible k-points) and 2 s (126 irreducible k-points) on 4 vCPUs (Intel Xeon).", "Together these used 11 vCPU-minutes."]}}